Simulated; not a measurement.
{"formula": "SrCl6F2", "space_group": "P-1", "property": "spin–orbit splittings at the band edges", "method": {"name": "r²SCAN with spin–orbit coupling", "program": "dft", "known_error": "In our tests on 11 semiconductors with no atom heavier than tellurium, r²SCAN's split-off energies were typically 5% under the measured ones (in Carrier and Wei, arXiv:cond-mat/0403409), while its gaps are usually too narrow, and its spin splittings have had only one test against measurement (Sakano et al., arXiv:1205.3005)."}, "notes": ["The bands, and so the gap, were made self-consistent with spin–orbit coupling, with no atom moved.", "The crystal has an inversion, which with time reversal keeps every level twofold, so no band's spins are split.", "Coordinates of k are in the reciprocal axes of the conventional cell.", "The remaining notes are on the crystal's structure and ground state.", "The gap of a halide in r²SCAN+rVV10 is typically 25 to 35% too narrow, by our tests."], "caution": "The crystal's structure or ground state is in some doubt; see the notes after the results.", "structure": {"cell": {"a": 4.021, "b": 4.334, "c": 15.324, "alpha": 77.28, "beta": 74.34, "gamma": 58.28}, "sites": [["Sr", "1a", 0, 0, 0], ["Cl", "2i", -0.14, 0.8467, 0.6979], ["Cl", "2i", 0.4691, 0.2106, 0.5251], ["Cl", "2i", 0.0832, 0.6244, 0.8142], ["F", "2i", 0.3678, 0.3544, 0.951]], "relaxed_in": "r²SCAN+rVV10", "starting_structure": "a calculated one from the Alexandria database"}, "values": {"r²SCAN_gap_without_the_coupling_eV": 1.93, "r²SCAN_gap_with_the_coupling_eV": 1.93, "valence_top_at": "zone-boundary point k = (0, 0.5, 0.5)", "conduction_bottom_at": "zone-boundary point k = (0.5, 0.5, 1)", "valence_spin_splitting_meV": 0, "valence_spin_splitting_coefficient_α_eV_Å": 0, "conduction_spin_splitting_meV": 0, "conduction_spin_splitting_coefficient_α_eV_Å": 0}, "ground_state": {"method": "r²SCAN+rVV10", "program": "dft", "energy_above_hull_meV_per_atom": 106, "magnetic_order": "none"}, "notes_on_the_results": {"notes": ["Without the coupling, neither edge is a threefold level that lies clear of the other bands, so no split-off energy is given.", "The remaining notes are on the crystal's structure and ground state.", "The crystal's relaxation moved far from the starting structure.", "Started from a learned potential's guess instead, DFT relaxes the crystal into another form, with space group P-1 and 23.81 Å³ per atom, which is 43 meV per atom lower.", "Another structure of this formula, one from Alexandria in space group P-1 too but with its atoms arranged differently, lies 43 meV per atom below the crystal."]}, "run_times": {"this_property": ["r²SCAN single point (9 atoms, 48 k-points): 13 s on 4 vCPUs (Intel Xeon).", "r²SCAN single point (9 atoms, 180 k-points): 12 s on 16 vCPUs (Intel Xeon).", "r²SCAN single point with band energies (9 atoms, 48 k-points, bands at 163 k-points): 7 s on 16 vCPUs (Intel Xeon).", "r²SCAN single point with band energies (9 atoms, 48 k-points, bands at 46 k-points): 17 s on 4 vCPUs (Intel Xeon).", "r²SCAN+SOC single point with band energies (9 atoms, 48 k-points, with a search for the band edges over many further k-points): 12 s on 16 vCPUs (Intel Xeon).", "Together these used 10 vCPU-minutes."]}}